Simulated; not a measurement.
{"formula": "C15H10Cl2O", "space_group": "P-1", "property": "point defect", "of": {"defect": "C vacancy", "site": ["C", "2i", 0.4161, 0.477, 0.3202]}, "method": {"name": "DD-RSH-CAM supercell at one k-point, with the atoms held where r²SCAN+rVV10 left them after a search in PBEsol, and corrected for its size", "program": "VASP 6.6.1, with our DFT code for the band gap and the permittivities, and pydefect 0.10.1 for the correction"}, "notes": ["Only the nearest neighbours are listed, so longer bonds may be left out.", "In our tests on nine oxides of Zn, Cd or main-group metals, DD-RSH-CAM's gap was always wider than the measured one, by 0.7 eV on average. So this gap may be too wide, and levels may lie nearer one edge or both than is given.", "The remaining notes are on the crystal's structure and ground state.", "In a crystal of molecules, the gap in r²SCAN+rVV10 was typically 35 to 45% narrower than by G₀W₀ in our tests."], "caution": "Some of these results are doubtful; see the notes after them.", "structure": {"cell": {"a": 5.83, "b": 7.149, "c": 14.552, "alpha": 102, "beta": 95.1, "gamma": 93.11}, "sites": [["C", "2i", -0.0008, 0.206, 0.4623], ["C", "2i", 0.0163, 0.0714, 0.2918], ["C", "2i", 0.0684, 0.6373, 0.3773], ["C", "2i", 0.0838, 0.0309, 0.7951], ["C", "2i", 0.1025, 0.519, 0.2084], ["C", "2i", 0.114, 0.903, 0.6309], ["C", "2i", 0.152, 0.7069, 0.4679], ["C", "2i", 0.1977, 0.5436, 0.3025], ["C", "2i", 0.2217, 0.4368, 0.1338], ["C", "2i", 0.3099, 0.1116, 0.8071], ["C", "2i", 0.3416, 0.9827, 0.642], ["C", "2i", 0.4161, 0.477, 0.3202], ["C", "2i", 0.4365, 0.0878, 0.7297], ["C", "2i", 0.4381, 0.3744, 0.1539], ["C", "2i", 0.465, 0.6089, 0.7535], ["H", "2i", 0.0666, 0.4318, 0.8063], ["H", "2i", 0.1118, 0.3432, 0.6426], ["H", "2i", 0.1476, 0.4189, 0.0614], ["H", "2i", 0.1921, 0.134, 0.3009], ["H", "2i", 0.3332, 0.7016, 0.491], ["H", "2i", 0.2988, 0.664, 0.7401], ["H", "2i", 0.3849, 0.1904, 0.8759], ["H", "2i", 0.3884, 0.8485, 0.2614], ["H", "2i", 0.445, 0.9654, 0.583], ["H", "2i", 0.4928, 0.4909, 0.3922], ["O", "2i", 0.2112, 0.222, 0.4779], ["Cl", "2i", 0.0729, 0.9393, 0.1074], ["Cl", "2i", 0.4094, 0.7295, 0.9381]], "relaxed_in": "r²SCAN+rVV10", "starting_structure": "a measured one from the Crystallography Open Database"}, "values": {"host_band_gap_eV": 4.21, "stable_charges": [1, 0], "transition_levels": [{"charges": "+1/0", "above_valence_band_eV": 0.73, "below_conduction_band_eV": 3.48}]}, "ground_state": {"method": "r²SCAN+rVV10", "program": "our DFT code", "energy_above_hull_meV_per_atom": 218, "magnetic_order": "none"}, "notes_on_the_results": {"notes": ["Charges from +2 to −2 were calculated, in a supercell of 112 atoms whose images lie 9.0 Å apart. There, at one mean-value k-point, away from Γ, VASP relaxed twelve defect structures with PBEsol, and then, with r²SCAN+rVV10, the best at each charge that the defect held. A relaxation stops, often at its first step in the second functional, once it is predicted to gain under 4 meV more in the first or 8 meV in the second, and that gain is counted. One that runs out of steps may have up to 50 meV left. The size correction (after Kumagai and Oba) uses a static permittivity of 2.7 to 5.0 by axis. Of two sites it is on the one that is lowest at a charge of 0, by 0.28 eV in PBEsol. Its other charges were started only there, and on another site its levels may differ. Of the 15 sites that C has, only three were calculated.", "VASP then ran DD-RSH-CAM on two of the defect's structures and on the perfect cell, with the atoms held. Those are the states that were stable in r²SCAN or might become so, and the hybrid hasn't tested any other charge. The valence-band top is the perfect cell's highest level, moved by r²SCAN's step from its k-point to the true top, and the gap of 4.2 eV is DD-RSH-CAM's by our DFT code. DD-RSH-CAM's share of exact exchange falls from 100% at short range to 30% at long range, which is the inverse of the crystal's electronic permittivity, and is half way between at 0.4 Å.", "As the Fermi level rises through the gap, the defect's charge goes from +1 to 0. (+1/0) lies 0.73 eV above the valence-band top and 3.48 eV below the conduction-band bottom. No negative state was found to be stable in the gap.", "Counting from the valence-band top, the study from r²SCAN+rVV10's energies, in HSE06's gap of 3.0 eV, has (+1/0) at 0.13 eV. That puts (+1/0) 2.82 eV below HSE06's conduction-band bottom.", "At a charge of 0, one H atom nearby moves 1.8 Å, into the empty site, and then has 1 C at 1.10 Å, while one other H atom moves 1.7 Å, and 3 atoms have between them formed 1 C–H bond of 1.09 Å and 1 C–C bond of 1.51 Å. At a charge of +1, with one unpaired electron and 77% of the atoms' spin on four C and one O, one H atom nearby moves 1.8 Å, into the empty site, and then has 1 C at 1.10 Å, while one other H atom moves 1.7 Å, and 3 atoms have between them formed 1 C–H bond of 1.10 Å and 1 C–C bond of 1.51 Å.", "It didn't settle on every site, so a lower one may have been missed."], "on_the_method": {"known_error": "This sort of defect wasn't checked systematically, but donors' levels deeper than 0.1 eV were 0.4 eV from measured ones on average, and anion vacancies' 0.2 eV."}}, "run_times": {"this_property": ["Our DFT code, r²SCAN DFPT permittivity and Born charges with their ground state (56 atoms, 32 k-points, further k-points of its own for the field's response): 43 s on 16 vCPUs (Intel Xeon).", "Our DFT code, RPA@r²SCAN dielectric matrix at one q-point with its ground state (56 atoms, 2 k-points, 2,458 empty bands, 100 eV screening cutoff): 3.1 min on 16 vCPUs (Intel Xeon).", "Our DFT code, DD-RSH-CAM single point (56 atoms, 24 k-points): 4.5 min on 32 vCPUs (Intel Xeon).", "Our DFT code, DD-RSH-CAM's screened stand-in single point with band energies (56 atoms, 24 k-points, bands at 2 k-points): 4.3 min on 32 vCPUs (Intel Xeon).", "Our DFT code, r²SCAN single point, 2 runs (56 atoms): 6 s (24 k-points) and 15 s (72 k-points) on 16 vCPUs (AMD EPYC).", "Our DFT code, r²SCAN single point with band energies, 3 runs (56 atoms): from 8 s (24 k-points, bands at 22 k-points) to 24 s (24 k-points, bands at 54 k-points) on 16 vCPUs, summing to 49 s.", "Our DFT code, HSE06 single point with band energies (56 atoms, 24 k-points, bands at 2 k-points): 7.2 min on 32 vCPUs (Intel Xeon).", "Our DFT code, r²SCAN DFPT Γ-point phonons, permittivity and Born charges with their ground state (56 atoms, 32 k-points, further k-points of its own for the field's response): 6.3 min on 16 vCPUs (Intel Xeon).", "pydefect, finite-size charge corrections, 12 runs: 2 to 4 s each on 4 vCPUs, summing to 35 s.", "Its runs, timed or not, include those on the perfect crystal, and the semilocal search for the defect's structures."]}}